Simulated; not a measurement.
{"formula": "TiRh2Au", "space_group": "P4/mmm", "property": "Bader charges", "method": {"name": "r²SCAN, with Bader's analysis of the density", "program": "our DFT code", "known_error": "In our tests on over 100 crystals, our DFT code's and VASP's mean charges of an element differed by 0.01 e in the median, and by about 0.3 e at most, in perchlorates, where our DFT code's match a calculation with all the electrons."}, "notes": ["A Bader charge is not an oxidation state: in a salt it's usually smaller, and in an alloy it also counts how the atoms share the space.", "Our own script averages the atoms' charges, and gives any maximum of the density on a bond between two like atoms of a non-metal or metalloid to those atoms.", "Electrons between the atoms, as in an electride, count as an atom's unless the density has a maximum there.", "The values leave out spin–orbit coupling."], "caution": "The crystal's structure or ground state is in some doubt; see the notes after the results.", "structure": {"cell": {"a": 3.969, "c": 3.75}, "sites": [["Ti", "1a", 0, 0, 0], ["Rh", "2e", 0, 0.5, 0.5], ["Au", "1c", 0.5, 0.5, 0]], "relaxed_in": "r²SCAN", "starting_structure": "a calculated one from the Alexandria database"}, "values": {"mean_charges_e": {"Ti": 1.59, "Rh": -0.44, "Au": -0.71}, "mean_basin_volumes_Å3": {"Ti": 9.2, "Rh": 16.0, "Au": 17.8}}, "ground_state": {"method": "r²SCAN", "program": "our DFT code", "energy_above_hull_meV_per_atom": 18, "magnetic_order": "ferromagnetic", "kind_of_order_is_decided_in_this_method": false}, "notes_on_the_results": {"notes": ["The remaining notes are on the crystal's structure and ground state.", "The magnetic order is undecided, since the lowest states are too close to rank with confidence. DFT often gives a metal weak moments that the real one lacks, so this one's may not be real."]}, "run_times": {"this_property": ["Our DFT code, r²SCAN single point with Bader charges (4 atoms, 3,528 k-points, spin-polarised): 73 s on 4 vCPUs (AMD EPYC)."]}}